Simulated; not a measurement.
{"step": "SiH3Cl* → SiH3* + Cl*", "covered_by": "Cl*, 7 in the cell, or 7.2 a nm²", "face": "CsCl-type RuSi(110)", "about": "Part of a network of reactions for the thermal atomic layer deposition of RuSi on itself. The slab was cut from the crystal at rev-vdW-DF2's lattice (a = 2.931 Å), and is 6.3 Å thick, with its lowest 50% of atoms held and Ru and Si outermost. In rev-vdW-DF2 it had the lowest surface energy of 8 endings of 5 low-index faces that aren't polar, each in its smallest cell, at chemical potentials midway between those of the film's equilibria with its two neighbouring solids. In rev-vdW-DF2's tests of this slab with Cl, CO and an adatom, a finer k-mesh than the energies' moved an energy of adsorption by up to 0.03 eV (1.5%), a wider cell (where the site was the same) by 0.02 eV (1.1%), and more held layers by 0.04 eV (2.2%), where the percentages are of those energies' mean size. The film is taken to be this form of the crystal, though it may grow in another, or be amorphous.", "method": "Plane-wave PAW DFT in our DFT code. rev-vdW-DF2 made the structures and vibrations, from starts that learned potentials proposed, and r²SCAN+rVV10, optB88-vdW and RPBE are single points on those structures. optB88-vdW is close kin to rev-vdW-DF2, so their agreement shows little. RPBE has no dispersion, so it binds large fragments too weakly, to the slab and to each other. A star marks what is adsorbed. Energies are electronic, with no zero-point energy unless they say so. PET-MAD ran with D3 dispersion. The slab is Ru32Si32, with its lowest 32 atoms held, in a cell of 0.97 nm² by 22.5 Å, with a dipole correction. Its k-mesh is 2×2 shifted for structures and 3×3 for energies, which are extrapolated from a Gaussian smearing of 0.2 eV. Each energy had a search for lower electronic states. rev-vdW-DF2's also tested for a magnet, and the other methods have spin only where it found one. In a bond or a structure the slab's atoms are marked (s) and the layer's (l), and z is from the slab's highest atom under the layer alone. Atoms count as bonded within 1.22 times the sum of their covalent radii plus 0.1 Å, and hollows of different stacking aren't told apart. Wavenumbers are with the slab held still, so by the reduced mass the stretch of a bond to one of its atoms is too low, by up to about half where that atom is much the lighter. The layer is held still too, so the stretch of a heavy atom's bond to one of its light atoms can be several times too low. The layer's copies are spectators, and whatever the equation names is added to them. Every structure has that same count, which stay whole on the slab but are arranged anew, and its energy is taken against the layer alone, as its own search arranged it, which needn't be the lowest way. What is added can squeeze the spectators into the rest of a small cell, which can cost more than on a wide face at this coverage. Only a metal atom that is added, bare or in a complex, may bond to spectators, and not if one of its ligands is their like. Any other bond to one counts as another species, and so as another step. Whether such a layer would form, or last at a process's temperature, isn't tested here. Each reactant and product is at its lowest found, in a cell of its own with the whole layer. But SiH3Cl* was sought by landing the free molecule, so a lower form may lie behind a barrier. A path may pass through such a form, and the values still count from the given one.", "the_layer_alone_in_rev-vdW-DF2": {"copies_by_their_bonds": {"Cl to 1 Ru and 1 Si": 4, "Cl to 1 Ru": 1, "Cl to 2 Ru and 1 Si": 1, "Cl to 1 Si": 1}}, "search": "The learned potential PET-MAD began 18 scans and 40 guesses with the bonds half made, tried tops in 112 further arrangements of the spectators, and refined the lowest. DFT tried 2 of its lowest paths, and a lower one may exist. Moves between sites, of the spectators too, are taken to be faster than the step.", "known_errors": ["Against 15 barriers of small molecules on Ru, Rh, Ir and NiAl, derived from measurements (three are those of functionals that match molecular beams, one of them RPBE), the mean absolute error was 0.41 eV (46% of the mean size) in rev-vdW-DF2, 0.50 (55%) in r²SCAN+rVV10, 0.35 (39%) in optB88-vdW and 0.16 (18%) in RPBE. On average rev-vdW-DF2 put the 7 from the gas 0.56 eV (77%) too low, the 5 splittings on the surface 0.29 eV (31%) too low and the 3 recombinations 0.28 eV (22%) too high. In rev-vdW-DF2, 29 differences between them of over 0.2 eV (0.87 on average) were 58% off, and 86% had the right sign. So rev-vdW-DF2 missed our pass mark (0.2 eV and 25%, with differences under 50% off and 85% right in sign). RPBE met it. Trends between faces are barely tested. No measured case had a halogen, a precursor or a large ligand, or was on Mo or a silicide.", "That check is of clean faces. Among spectators only two values were checked, water's binding among O on Ru and CO's barrier to burning among O on Rh (with 0.44 of a layer, against the measured 0.5), and the mean absolute error was 0.18 eV (20% of the mean size) in rev-vdW-DF2, 0.33 (37%) in r²SCAN+rVV10, 0.18 (21%) in optB88-vdW and 0.27 (30%) in RPBE. These are too few for a pass.", "A lower arrangement may exist. A fragment that is no step's reactant has seldom had such a start.", "Of 161 random states and tops on covered faces, a search twice as long from another seed found one lower by over 0.1 eV for 29 (18%), by 1.12 eV at most, and only a higher one for 25. It found one for 1 of the 2 that had none.", "In 14 random cases with no spin in the narrower cells, VASP's r²SCAN+rVV10 gave the saddles' heights over their two ends within 0.008 eV of this program's on average (1.0% of their mean size), and 0.04 eV at worst."], "outcome": "The top is a saddle that was converged on DFT's forces, with a negative curvature along its mode. DFT relaxations from its two sides gave the structures before and after it. Those could stop at 0.05 eV/Å, so either may be a shelf and no true minimum.", "top_above_the_reactants_eV": {"covered": {"rev-vdW-DF2": 0.96, "r²SCAN+rVV10": 1.12, "optB88-vdW": 0.87, "RPBE": 1.15, "range": "0.28 eV, 27% of their mean size (0.25 eV without RPBE)"}, "clean": {"rev-vdW-DF2": 0.8, "r²SCAN+rVV10": 0.87, "optB88-vdW": 0.83, "RPBE": 1.01}}, "top_above_the_free_molecule_eV": {"covered": {"rev-vdW-DF2": 0.08, "r²SCAN+rVV10": 0.2, "optB88-vdW": 0.12, "RPBE": 1.54, "range": "1.46 eV, 301% of their mean size (0.12 eV without RPBE)", "signs": "agree"}, "clean": {"rev-vdW-DF2": -0.89, "r²SCAN+rVV10": -1.03, "optB88-vdW": -0.66, "RPBE": 0.08}}, "top_above_the_products_eV": {"clean": {"rev-vdW-DF2": 0.46, "r²SCAN+rVV10": 0.44, "optB88-vdW": 0.54, "RPBE": 0.54}}, "reaction_energy_eV": {"clean": {"rev-vdW-DF2": 0.34, "r²SCAN+rVV10": 0.43, "optB88-vdW": 0.29, "RPBE": 0.48}}, "rise_of_the_top_from_the_clean_face_eV": {"rev-vdW-DF2": 0.96, "r²SCAN+rVV10": 1.22, "optB88-vdW": 0.79, "RPBE": 1.46, "range": "0.67 eV, 60% of their mean size (0.43 eV without RPBE)", "signs": "agree"}, "entrance": "PET-MAD pressed the molecule through the layer onto the slab and lifted it off in several ways, and DFT relaxed only the highest point of the lowest one or two, with the height of its centre held and springs that keep its bonds from stretching far, which can raise it. A point whose layer then moved by over 0.8 Å is passed over, so the easiest way in may be lower. It lay 4.9 Å from the slab, and at -0.22 eV against the free molecule in rev-vdW-DF2. So no clear barrier over the gas was seen, but the potential may hide one further in. The layer moved by up to 0.3 Å in that relaxation, so a point further in may lie higher.", "rates": {"about": "By transition-state theory, at kT/h over the highest in free energy of the top and the two sides, with no tunnelling, diffusion or count of equivalent paths. Where two fragments meet, a constant is per site, and is to be multiplied by both coverages. The adsorbate's atoms vibrate harmonically on a rigid slab, with imaginary modes and those under 50 cm⁻¹ raised to that, which understates the entropy of what is loosely bound. They leave out the layer's own vibrations and the entropy of its arrangements.", "°C": [200, 300, 400]}, "in_rev-vdW-DF2": {"apart": {"SiH3Cl*": "Si to 2 Ru; H to 1 Ru (×2)", "Cl*": "Cl to 2 Ru and 1 Si", "SiH3*": "Si to 2 Ru and 1 Si; H to 1 Ru"}, "along_the_path": {"before": {"eV_against_the_top_on_the_structures_mesh": -0.92, "parting_Si1–Cl5_Å": 2.07, "bonded": "Si to 2 Ru; H to 1 Ru (×2)"}, "top": {"eV_against_the_top_on_the_structures_mesh": 0.0, "parting_Si1–Cl5_Å": 2.62, "bonded": "Si to 2 Ru and 1 Si; H to 1 Ru (×2); Cl to 1 Ru and 1 Si"}, "after": {"eV_against_the_top_on_the_structures_mesh": -0.42, "parting_Si1–Cl5_Å": 3.1, "bonded": "Si to 2 Ru and 1 Si; H to 1 Ru (×2); Cl to 1 Ru and 1 Si"}}, "at_the_top": {"bonds_to_the_slab_Å": {"Si1–Ru(s)": [2.41, 2.44], "Si1–Si(s)": [2.46], "H3–Ru(s)": [1.68], "H4–Ru(s)": [1.69], "Cl5–Si(s)": [2.54], "Cl5–Ru(s)": [2.68]}, "own_bonds_Å": {"Si1–H2": 1.48, "Si1–H3": 1.8, "Si1–H4": 1.73, "Si1–Cl5": 2.62}, "bader_charge_e": -0.08, "bader_charges_e": {"Si1": 1.65, "H2": -0.57, "H3": -0.3, "H4": -0.34, "Cl5": -0.51}, "work_function_eV": {"the_layer_alone": 5.92, "with_it": 5.98}, "wavenumbers_cm-1": "7 116 149 208 219 302 455 491 588 642 903 1046 1732 1757 2202", "to_the_nearest_spectators_Å": ["H4–Cl(l) 2.70", "H3–Cl(l) 2.76", "Si1–Cl(l) 3.08"], "structure_Å": "Si1 0.00 0.00 1.10; H2 0.08 0.11 2.57; H3 0.06 1.79 1.03; H4 -1.55 -0.76 1.08; Cl5 0.80 -2.46 1.54; Si(s) 1.42 -0.72 -0.77; Ru(s) 0.23 1.69 -0.64; Ru(s) -1.61 -0.58 -0.60; Si(s) -0.52 -2.99 -0.55; Ru(s) 2.13 -3.07 -0.70; Cl(l) -3.87 -0.08 2.28; Cl(l) 1.85 3.75 1.79; Cl(l) 3.02 0.48 1.49"}}, "notes": ["In RPBE the reactant lies above the free molecule at this structure, so barriers and rates from that state mean little there."], "doubts": ["Some of these results are doubtful; see the notes after them."], "notes_on_the_results": {"doubts": ["In rev-vdW-DF2 1 of 2 starts of SiH3Cl* on the clean face didn't stay as they were. The lowest of those became SiH2Cl* + H*, 0.56 eV above the given state, which may be short-lived.", "On PET-MAD 25 of 40 starts of SiH3Cl* on the clean face broke up, so it may split as it lands. Its state is only the lowest that stayed whole.", "On a rigid slab the saddle has no imaginary mode, so its lowest one is left out of the rates.", "The top, with the layer, moves an atom of the slab by about 0.87 Å, so it doesn't simply lie on the face as that was cut."]}, "run_times": ["a search for a fragment's layers with the learned potential PET-MAD (80 atoms): 1,948 s on 16 vCPUs (AMD EPYC).", "anneals by molecular dynamics, and relaxations with a learned potential, and not DFT (71 atoms): 162 s on one shared H100.", "relaxations with a learned potential, and not DFT (71 atoms): 2 s on one shared H100.", "rev-vdW-DF2 relaxation of a slab in our DFT code, 5 runs (71 atoms): 51 to 118 s each on 16 vCPUs (AMD EPYC).", "rev-vdW-DF2 single point on a slab in our DFT code, with a search for lower electronic states, 3 runs (71 to 76 atoms): 15 to 210 s each on 16 vCPUs (AMD EPYC).", "a search for a fragment's poses with the learned potential PET-MAD (69 atoms): 256 s on 16 vCPUs (AMD EPYC).", "a search for a step's saddles with the learned potential PET-MAD, 2 runs (69 to 76 atoms): 614 to 851 s each on 16 vCPUs (AMD EPYC).", "a search for a fragment's poses among spectators with the learned potential PET-MAD (76 atoms): 719 s on 16 vCPUs (Intel Xeon).", "rev-vdW-DF2 search for a saddle and its ends in our DFT code, with the learned potential PET-MAD choosing the steps (76 atoms): 506 s on 16 vCPUs (AMD EPYC).", "r²SCAN+rVV10 single point on a slab in our DFT code, with a search for lower electronic states, 2 runs (71 to 76 atoms): 106 to 110 s each on 16 vCPUs (AMD EPYC).", "optB88-vdW single point on a slab in our DFT code, with a search for lower electronic states, 2 runs (71 to 76 atoms): 29 to 42 s each on 16 vCPUs (AMD EPYC).", "RPBE single point on a slab in our DFT code, with a search for lower electronic states, 2 runs (71 to 76 atoms): 26 to 32 s each on 16 vCPUs (AMD EPYC).", "rev-vdW-DF2 force constants of an adsorbate by finite differences in our DFT code (76 atoms): 435 s on 16 vCPUs (Intel Xeon)."]}